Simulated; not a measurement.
{"material": "amorphous SiO₂/largely crystalline HfO₂ with an oxide layer of 75% Zr and 25% P", "family": "dipole layers between amorphous silica and largely crystalline hafnia", "design": {"dopant": "P", "codopant": "Zr", "share": 75}, "added_cations_1e14_per_cm2": {"P": 1.81, "Zr": 5.44}, "method": "Learned potentials made this structure. NEP89 quenched the two films, and PET-MAD relaxed them, and then, with every mass set to 25 u, melted the middle of the stack at 5000 K, held it at 3200 K for 4.5 ps, cooled it to 1400 K in 9 ps and then to 100 K, and relaxed it. r²SCAN at 500 eV (PAW, Γ point, dipole correction) then relaxed it for up to 12 steps, towards 0.12 eV/Å. Atoms tagged 0 stayed where the potentials put them, and those tagged 2 moved as one body. The undoped stacks' and crystalline oxides' values were calculated beforehand in the DFT code, with the same PAW files. A threshold shift is the vacuum step of a blank, which is the same stack with a layer of HfO₂, less this stack's. In trials with P alone, no chain of bonds joined the silica to the hafnia in 3 of 16 cells. The shift of such a cell is that of two separate faces with the oxide between them, and not of a bonded gate stack.", "check_against_measurements": "This method missed its check: for six elements, differences between mean shifts were 0.32 V off, where 0.25 was allowed and predicting no change gives 0.44. That supports a large change's direction, and not its size. The other quantities are unchecked. No measured shift was compared for P. No measured shift was compared for Zr.", "limits": "There is no silicon channel, gate metal or fixed charge, and the layer was put at the interface by hand. The potentials have no explicit long-range electrostatics. PET-MAD's energies favour large dipoles more than r²SCAN's do, so it probably exaggerates differences between layers. The slab's free faces can set its gap. The melt's height is fixed by an assumed volume for each oxide, which the added thickness mostly repeats.", "note": "This is one small glass. Its step scatters from glass to glass by 0.6 to 1.2 V, depending on the layer, so only the mean of many is a prediction. A state's shares are as the DFT code divides it among the atoms, and another division would give other shares.", "zero_of_the_shifts": "The blank only adds HfO₂ to HfO₂, which should shift nothing, yet its vacuum step lies 0.26 ± 0.05 V from that of the stack with no layer, for an unknown cause. So the zero of these shifts is unsure by about that much, and those from the blank were mostly more negative than the measured ones. This layer's mean shift is negative from the blank and positive from the stack with no layer, so the calculation doesn't show which way it moves a threshold.", "threshold_shift_of_all_cells_V": {"mean": -0.114, "standard_error": 0.075, "cells": 125, "mean_from_the_stack_with_no_layer": 0.138}, "r2SCAN": {"vacuum_step_hafnia_less_silica_eV": -0.306, "slab_gap_eV": 3.659, "highest_filled_state_shares": {"O": 0.95, "Si": 0.0, "Hf": 0.05, "Zr": 0.0, "P": 0.0}, "lowest_empty_state_shares": {"O": 0.32, "Si": 0.03, "Hf": 0.0, "Zr": 0.65, "P": 0.01}, "threshold_shift_V": -0.578, "largest_force_left_eV_per_angstrom": 0.095, "dopants": {"P": {"effective_coordination_number": 3.98, "oxygen_bond_angstrom": 1.53, "share_of_its_oxygens_on_Si": 0.12, "share_of_its_oxygens_on_Hf": 0.5}, "Zr": {"effective_coordination_number": 4.65, "oxygen_bond_angstrom": 2.043, "share_of_its_oxygens_on_Si": 0.46, "share_of_its_oxygens_on_Hf": 0.33}}, "Si_O_Si_bridges": 42, "oxygens_on_one_Si": 12, "O_O_bonds": 0}, "structure_from_the_learned_potentials": {"cell_angstrom": [10.5, 10.5, 29.0], "elements": "O Si O O O O Si O O O Si O O Si O O Si Si Si O O Si O O O Si Si O Si O O O Si O O Si Si O O Si O Si O Si O O O O Si Si O O Si O O Si O O Si O O O O O O O Si O O O Si O O O Hf O O O O O Hf O O Hf O O Hf O O O Hf O O O Hf O O O Hf O Hf O O O O O O O O O O O Hf O O Hf Hf Hf O O Hf O O Hf Hf Hf Hf Hf Hf Hf O O O Hf Hf Hf O O O O O O Hf O Zr O O O O O O O Zr O O P O Zr O Zr Zr O Zr P O O O O O", "tags": "0100100010110011011101001011001101001001100010000001001000010111011011111122122211121122122121122121112221121222221121222221212221111111211112121111111111111111111111111", "positions_angstrom": [[7.891, 5.193, 6.152], [9.416, 1.718, 10.175], [6.822, 0.282, 7.882], [1.609, 0.13, 7.833], [1.922, 1.973, 10.041], [0.536, 1.276, 5.711], [8.693, 3.921, 6.817], [8.406, 7.182, 7.854], [1.566, 9.505, 10.955], [0.491, 7.145, 7.746], [9.082, 4.547, 9.976], [7.888, 1.776, 9.668], [2.058, 3.404, 5.203], [9.74, 7.282, 8.792], [9.735, 6.058, 9.91], [7.384, 9.786, 13.044], [4.563, 2.6, 8.091], [2.375, 8.066, 11.166], [5.357, 7.657, 10.836], [7.881, 4.466, 11.063], [5.439, 8.671, 7.586], [10.362, 9.455, 10.891], [3.94, 5.146, 5.064], [1.858, 6.798, 5.473], [4.691, 6.522, 9.841], [4.308, 0.776, 5.762], [7.639, 3.741, 12.557], [1.893, 7.207, 12.444], [6.03, 9.64, 8.736], [7.02, 7.79, 5.68], [6.091, 8.064, 14.94], [2.702, 4.03, 11.645], [7.302, 1.797, 8.148], [9.879, 8.747, 9.498], [4.41, 7.724, 5.318], [0.564, 7.515, 6.15], [7.417, 8.578, 14.14], [9.622, 7.086, 5.522], [4.414, 2.258, 5.014], [2.764, 3.479, 10.171], [9.804, 0.468, 11.14], [1.221, 1.483, 8.635], [6.127, 2.892, 8.189], [3.434, 6.524, 5.8], [6.212, 4.306, 13.05], [3.928, 3.719, 7.136], [5.436, 10.142, 5.405], [4.317, 1.161, 7.354], [8.194, 6.815, 6.273], [3.628, 3.622, 5.548], [8.135, 2.38, 6.864], [6.414, 8.579, 9.962], [0.884, 2.815, 6.132], [3.536, 6.479, 7.41], [10.151, 1.296, 8.797], [1.424, 10.497, 6.211], [8.848, 4.271, 8.377], [2.868, 0.084, 5.474], [5.616, 8.594, 5.969], [9.963, 3.234, 10.514], [0.703, 9.109, 5.892], [8.744, 4.22, 13.632], [2.623, 4.776, 9.211], [4.849, 10.469, 9.574], [10.112, 3.799, 6.043], [4.137, 2.717, 9.677], [3.303, 6.249, 8.998], [1.507, 2.741, 7.648], [5.887, 7.087, 12.214], [9.936, 8.463, 12.034], [6.788, 0.841, 13.124], [2.285, 7.28, 9.758], [1.973, 8.887, 17.773], [9.359, 0.956, 15.24], [10.096, 0.627, 22.457], [8.348, 10.011, 22.17], [10.036, 0.749, 20.331], [6.596, 9.689, 23.982], [8.347, 7.287, 21.978], [8.344, 2.038, 21.971], [5.591, 1.358, 16.409], [6.474, 1.092, 14.65], [4.446, 10.007, 16.721], [4.845, 8.542, 23.559], [8.32, 5.61, 18.221], [9.701, 8.381, 19.077], [1.344, 8.543, 23.563], [1.344, 4.765, 22.173], [4.494, 8.68, 18.972], [4.845, 10.012, 22.167], [8.345, 3.288, 23.556], [7.323, 0.709, 20.066], [8.346, 4.762, 22.17], [0.498, 5.578, 13.948], [8.397, 6.897, 19.727], [3.096, 1.996, 23.926], [3.1, 7.247, 23.935], [0.103, 9.339, 14.581], [6.595, 5.876, 22.461], [2.998, 6.051, 20.361], [0.424, 7.769, 17.592], [6.269, 3.14, 16.793], [4.843, 4.764, 22.171], [6.592, 7.248, 23.93], [6.594, 1.996, 23.924], [9.988, 9.85, 16.98], [10.084, 5.932, 20.408], [4.841, 7.289, 21.975], [7.245, 8.421, 18.811], [4.843, 2.038, 21.97], [10.092, 1.995, 23.929], [1.345, 10.013, 22.17], [3.095, 0.627, 22.455], [1.342, 7.291, 21.98], [10.092, 7.01, 15.856], [0.059, 1.838, 16.675], [8.347, 8.541, 23.561], [1.287, 5.024, 19.758], [3.094, 9.689, 23.983], [1.342, 2.04, 21.973], [4.844, 3.288, 23.556], [10.097, 9.688, 23.986], [10.092, 7.246, 23.939], [4.73, 6.734, 19.628], [10.095, 5.878, 22.464], [1.271, 1.778, 19.882], [1.343, 3.291, 23.559], [6.597, 0.625, 22.455], [3.094, 5.879, 22.463], [8.394, 10.147, 18.751], [1.184, 6.032, 18.122], [6.792, 3.387, 19.531], [6.93, 10.457, 17.33], [8.501, 2.435, 19.879], [6.525, 4.818, 17.749], [4.677, 2.904, 19.762], [6.594, 4.437, 23.984], [6.545, 6.184, 20.34], [5.509, 6.664, 17.646], [10.112, 3.689, 16.325], [10.449, 3.369, 19.71], [10.094, 4.436, 23.986], [3.259, 10.252, 18.362], [3.093, 4.437, 23.986], [5.897, 6.005, 14.025], [1.484, 1.26, 15.237], [4.747, 4.695, 18.893], [3.959, 5.78, 14.212], [7.151, 5.434, 15.677], [3.955, 8.649, 11.297], [5.439, 0.734, 12.18], [7.652, 2.08, 12.455], [5.849, 8.657, 17.241], [2.642, 3.367, 19.872], [8.31, 7.257, 13.74], [9.567, 9.978, 15.499], [9.035, 1.605, 18.09], [10.411, 7.493, 13.679], [3.929, 1.773, 15.263], [9.176, 5.128, 15.37], [3.86, 0.418, 11.235], [4.538, 1.579, 18.344], [2.357, 5.065, 13.336], [2.662, 1.798, 14.427], [8.239, 9.205, 15.425], [1.548, 1.227, 17.983], [2.849, 1.092, 13.043], [2.317, 3.296, 14.197], [2.941, 0.596, 20.273]]}, "structure_after_r2SCAN": {"cell_angstrom": [10.5, 10.5, 29.0], "elements": "O Si O O O O Si O O O Si O O Si O O Si Si Si O O Si O O O Si Si O Si O O O Si O O Si Si O O Si O Si O Si O O O O Si Si O O Si O O Si O O Si O O O O O O O Si O O O Si O O O Hf O O O O O Hf O O Hf O O Hf O O O Hf O O O Hf O O O Hf O Hf O O O O O O O O O O O Hf O O Hf Hf Hf O O Hf O O Hf Hf Hf Hf Hf Hf Hf O O O Hf Hf Hf O O O O O O Hf O Zr O O O O O O O Zr O O P O Zr O Zr Zr O Zr P O O O O O", "tags": "0100100010110011011101001011001101001001100010000001001000010111011011111122122211121122122121122121112221121222221121222221212221111111211112121111111111111111111111111", "positions_angstrom": [[7.891, 5.193, 6.152], [9.418, 1.747, 10.185], [6.822, 0.282, 7.882], [1.609, 0.13, 7.833], [1.924, 1.991, 10.029], [0.536, 1.276, 5.711], [8.693, 3.921, 6.817], [8.406, 7.182, 7.854], [1.58, 9.53, 10.884], [0.491, 7.145, 7.746], [9.103, 4.564, 9.961], [7.9, 1.789, 9.649], [2.058, 3.404, 5.203], [9.74, 7.282, 8.792], [9.768, 6.068, 9.9], [7.392, 9.755, 12.713], [4.563, 2.6, 8.091], [2.398, 8.103, 11.111], [5.357, 7.679, 10.793], [7.891, 4.5, 11.014], [5.439, 8.671, 7.586], [10.379, 9.48, 10.813], [3.94, 5.146, 5.064], [1.858, 6.798, 5.473], [4.691, 6.529, 9.817], [4.308, 0.776, 5.762], [7.67, 3.733, 12.489], [1.922, 7.234, 12.377], [6.03, 9.64, 8.736], [7.02, 7.79, 5.68], [6.218, 8.103, 14.732], [2.742, 4.07, 11.609], [7.302, 1.797, 8.148], [9.882, 8.785, 9.416], [4.41, 7.724, 5.318], [0.564, 7.515, 6.15], [7.498, 8.562, 13.829], [9.622, 7.086, 5.522], [4.414, 2.258, 5.014], [2.762, 3.494, 10.152], [9.838, 0.486, 11.114], [1.221, 1.483, 8.635], [6.127, 2.892, 8.189], [3.434, 6.524, 5.8], [6.226, 4.269, 12.964], [3.928, 3.719, 7.136], [5.436, 10.142, 5.405], [4.317, 1.161, 7.354], [8.194, 6.815, 6.273], [3.628, 3.622, 5.548], [8.135, 2.38, 6.864], [6.434, 8.594, 9.942], [0.884, 2.815, 6.132], [3.536, 6.479, 7.41], [10.152, 1.321, 8.796], [1.424, 10.497, 6.211], [8.848, 4.271, 8.377], [2.868, 0.084, 5.474], [5.616, 8.594, 5.969], [9.988, 3.26, 10.499], [0.703, 9.109, 5.892], [8.779, 4.164, 13.566], [2.624, 4.781, 9.182], [4.828, 10.464, 9.496], [10.112, 3.799, 6.043], [4.132, 2.709, 9.672], [3.302, 6.256, 8.989], [1.507, 2.741, 7.648], [5.925, 7.101, 12.141], [9.933, 8.454, 11.902], [6.871, 0.826, 12.885], [2.287, 7.306, 9.712], [2.114, 8.892, 17.393], [9.571, 0.958, 14.852], [10.209, 0.573, 22.061], [8.461, 9.956, 21.774], [10.131, 0.711, 19.928], [6.709, 9.634, 23.586], [8.46, 7.233, 21.582], [8.457, 1.983, 21.574], [5.763, 1.358, 16.162], [6.648, 1.048, 14.422], [4.58, 10.025, 16.391], [4.958, 8.487, 23.163], [8.486, 5.58, 17.822], [9.839, 8.371, 18.766], [1.458, 8.489, 23.167], [1.458, 4.71, 21.776], [4.604, 8.682, 18.642], [4.958, 9.958, 21.771], [8.458, 3.234, 23.16], [7.413, 0.686, 19.705], [8.459, 4.708, 21.774], [0.513, 5.539, 13.812], [8.523, 6.87, 19.358], [3.21, 1.942, 23.53], [3.213, 7.193, 23.539], [0.354, 9.308, 14.328], [6.708, 5.822, 22.065], [3.091, 6.034, 19.973], [0.562, 7.796, 17.291], [6.466, 3.132, 16.537], [4.956, 4.709, 21.775], [6.705, 7.194, 23.534], [6.708, 1.942, 23.528], [10.102, 9.864, 16.654], [10.202, 5.895, 20.013], [4.955, 7.234, 21.579], [7.382, 8.396, 18.471], [4.956, 1.983, 21.574], [10.205, 1.941, 23.533], [1.458, 9.958, 21.774], [3.208, 0.573, 22.059], [1.455, 7.236, 21.584], [10.117, 7.042, 15.625], [0.16, 1.818, 16.39], [8.46, 8.486, 23.165], [1.4, 5.006, 19.359], [3.207, 9.635, 23.587], [1.455, 1.986, 21.577], [4.957, 3.234, 23.16], [10.21, 9.633, 23.59], [10.206, 7.191, 23.542], [4.827, 6.735, 19.288], [10.208, 5.824, 22.068], [1.38, 1.76, 19.526], [1.457, 3.236, 23.162], [6.71, 0.571, 22.059], [3.207, 5.824, 22.067], [8.525, 10.126, 18.434], [1.312, 6.033, 17.733], [6.89, 3.38, 19.246], [7.073, 10.42, 16.992], [8.607, 2.427, 19.52], [6.623, 4.817, 17.5], [4.77, 2.896, 19.451], [6.708, 4.382, 23.588], [6.674, 6.13, 19.921], [5.603, 6.662, 17.329], [10.293, 3.693, 16.125], [10.553, 3.334, 19.323], [10.208, 4.381, 23.59], [3.389, 10.252, 18.015], [3.206, 4.382, 23.59], [5.945, 5.995, 13.924], [1.668, 1.196, 15.033], [4.831, 4.68, 18.57], [4.006, 5.83, 14.152], [7.205, 5.448, 15.477], [3.974, 8.668, 11.244], [5.487, 0.814, 12.001], [7.747, 2.082, 12.261], [5.957, 8.649, 16.92], [2.74, 3.347, 19.505], [8.336, 7.194, 13.489], [9.76, 9.987, 15.149], [9.102, 1.587, 17.728], [10.436, 7.449, 13.519], [4.112, 1.828, 14.999], [9.25, 5.12, 15.283], [3.862, 0.486, 11.134], [4.664, 1.58, 18.026], [2.402, 5.103, 13.294], [2.792, 1.85, 14.266], [8.433, 9.238, 15.005], [1.664, 1.2, 17.648], [2.917, 1.221, 12.838], [2.388, 3.339, 14.144], [3.052, 0.572, 19.91]]}, "run_times": ["melt and quench of 2 cells with the learned potential PET-MAD, 64 runs (169 atoms): 2,249 to 5,240 s each on 4 vCPUs (AMD EPYC, Intel Xeon).", "r²SCAN relaxation, 126 runs (169 atoms): 118 to 813 s each on 16 vCPUs (AMD EPYC, Intel Xeon).", "HSE06 single point, 3 runs (169 atoms): 500 to 731 s each on 16 vCPUs (AMD EPYC)."]}